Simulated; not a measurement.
{"formula": "Ti2Se3", "space_group": "R-3", "property": "surface energy and work function", "of": {"face": "(0 0 0 1)", "terminations": ["Ti, with 3 Se at 1.47 Å beneath it as cut", "3 Se, with 3 Ti at 1.52 Å beneath it as cut"]}, "method": {"name": "r²SCAN on a slab", "program": "dft", "known_error": "In our r²SCAN tests on four faces of Fe and Ni, work functions were 0.25 to 1.0 eV too low, and Fe's mean surface energy matched measurement; other magnets' are untested."}, "notes": ["The surface stress is rough: in our test on one face of a metal, it went from 0.8 to 1.9 N/m with the mesh and the thickness.", "The moments are sizes, for each element's outermost atoms, however deep those lie. Each is within a sphere whose radius is about 0.4 of its atom's shortest bond, so a change in that bond at the face changes the value by that alone.", "The cut breaks 8.7 Ti–Se (2.58 Å) and 2.9 Ti–Ti (2.92 Å) bonds per nm², for the two new faces together.", "The slab's two sides differ, so its energy and stress are their means, and any pair of numbers is in the order of the terminations.", "The slab is bare and stoichiometric. A learned potential (PET-OMat) chose its cut and starting positions, from which r²SCAN relaxed it, with its middle held. A reconstruction may have been missed, and no other thickness was tried.", "The remaining notes are on the crystal's structure and ground state.", "Without a U, r²SCAN can turn an insulating sulfide or selenide with moments into a metal, as r²SCAN did GaV₄S₈ in our tests, though most such metals had no gap in HSE06 either.", "r²SCAN can give a metal moments that are too large, or that the real one lacks, and can choose the wrong order."], "caution": "Some of these results are doubtful; see the notes after them.", "structure": {"cell": {"a": 6.298, "c": 17.931}, "sites": [["Ti", "3a", 0, 0, 0], ["Ti", "3b", 0, 0, 0.5], ["Ti", "6c", 0, 0, 0.163], ["Se", "18f", 0.0007, 0.3375, 0.9181]], "relaxed_in": "r²SCAN", "starting_structure": "a calculated one from the Alexandria database", "slab": {"atoms": 20, "thickness_A": 12.0, "surface_cell": {"a": 6.3, "b": 6.3, "gamma": 120.0}}}, "values": {"mean_surface_energy_J_per_m2": 0.7, "work_function_eV": [2.78, 5.31], "mean_tensile_surface_stress_averaged_over_directions_N_per_m": -0.3, "outer_atoms_move_out_from_slab_middle_A": [{"Ti": -0.42}, {"Se": -0.03}], "moment_within_spheres_of_topmost_atoms_μB": [{"Ti": 0.09}, {"Ti": 0.39}], "their_moment_within_spheres_in_the_crystal_μB": [{"Ti": 0.04}, {"Ti": {"least": 0.32, "greatest": 0.7}}]}, "ground_state": {"method": "r²SCAN", "program": "dft", "energy_above_hull_meV_per_atom": 3, "magnetic_order": "ferromagnetic", "kind_of_order_is_decided_in_this_method": false}, "notes_on_the_results": {"notes": ["The slab was started in the crystal's magnetic order, and no other was tried, but the spins of some Ti atoms near a face turned over.", "Another cut of this face gives 0.63 J/m².", "The remaining notes are on the crystal's structure and ground state.", "The magnetic order is undecided, since the lowest states are too close to rank with confidence."]}, "run_times": {"this_property": ["The learned potential PET-OMat, first guess at the structure, which DFT may not use (10 atoms): 8 s on 4 vCPUs (Intel Xeon).", "The learned potential PET-OMat, screening and relaxations of candidate slabs, 3 runs (at most 96 atoms): from 57 s (1 face) to 5.3 min (14 faces) on 16 vCPUs (AMD EPYC), summing to 7.5 min.", "r²SCAN relaxation in a fixed cell, 5 runs (spin-polarised, cell with vacuum): from 72 s (20 atoms, 36 k-points, 5 steps) to 16 min (60 atoms, 18 k-points, 9 steps) on 16 vCPUs, summing to 52 min.", "r²SCAN single point, 10 runs (spin-polarised): from 25 s (20 atoms, 81 k-points, cell with vacuum) to 5.7 min (20 atoms, 480 k-points) on 16 vCPUs, summing to 34 min.", "Together these used 25 vCPU-hours.", "These runs were for 5 cuts of its faces together."]}}